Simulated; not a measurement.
{"series": "A molecule breaks one of a surface atom's bonds (the etchant: HX; the proton's relay: none; the surface: Ge(100)-(2×1), with one X on each dimer atom; the site: 1; the bond: to *GeX (a dimer bond); the atom's end groups: X; the atom's bonds to the solid: 3)", "what_changes": "the halogen X", "about": "These values are gathered from the members' own records, and the series may have further members that aren't given here. A pair of members is compared in the methods that have both. The methods disagree on it if two put it in opposite orders, each by more than any stated margin, and it's otherwise too close to tell if one is within that margin. Signs are counted likewise. A percentage is null where the mean size is within the margin. Agreement between methods doesn't show that they're right.", "quantities": [{"quantity": "the barrier from the lowest earlier minimum on the surface to the saddle, in eV", "methods_and_checks": ["Plane-wave PAW DFT on slabs in VASP 6.6.1, with no zero-point terms. A learned potential proposed the structures, r²SCAN+rVV10 converged them, and any other method is a single point on those. Where 17 saddles from the same search were set against experiments, mostly for small molecules on silicon and metals, r²SCAN+rVV10's energy from the gas was off by 0.38 eV on average (70% of their mean size), and too low in 16. Against seven measured activation energies of eliminations from silanes, halodisilanes and germanes in the gas, r²SCAN+rVV10 with zero-point terms was off by 0.18 eV on average (8%), and missed our mark on the changes between like reactions (0.28 eV off, or about 100% of their mean size). On those molecules ωB97M-V (7%) and CCSD(T) (5%) met our marks. The highest step of one atom's removal didn't predict the measured activation energies of eight whole etches of Si and SiO₂, and missed our mark. Three of those, all by halogens or their atoms, had a stage for which no path to a stable product was found, and the other five were off by 0.8 eV on average (about 80%). These checks, and any counts of repeated searches, are from calculations in our DFT code, another code. The quickest 26 of 28 steps that were searched afresh in both codes had the same sort of outcome, though in one a search found only a part of the path. Their r²SCAN+rVV10 barriers and other energies differed by a mean 0.018 eV (under 2%), and by at most 0.05 eV but for two reaction energies (0.13 and 0.28 eV), whose searches probably found different products. The other 2 weren't compared. RPBE has no dispersion term, so can put a state that dispersion binds, as it does a large adsorbed molecule, far too high. The methods' agreement is therefore also counted without it. A value “on a cluster” is a hybrid's on the slab, corrected to the named method on a cluster that is cut from it, and so isn't independent of that hybrid's."], "members": [{"member": "F", "r²SCAN+rVV10": 1.33, "HSE06-D3(BJ)": 1.4, "rev-vdW-DF2": 1.17, "RPBE": 1.21, "ωB97M-V on a cluster": 1.42}, {"member": "Br", "r²SCAN+rVV10": 1.8, "HSE06-D3(BJ)": 1.88, "rev-vdW-DF2": 1.57, "RPBE": 2.33, "ωB97M-V on a cluster": 2.12}, {"member": "I", "r²SCAN+rVV10": 2.39, "HSE06-D3(BJ)": 2.32, "rev-vdW-DF2": 1.95, "RPBE": 2.93, "ωB97M-V on a cluster": 2.67}], "agreement": {"margin": 0.03, "all methods but RPBE and ωB97M-V on a cluster": {"on_each_member's_sign": {"agree": 3, "disagree": 0}, "on_each_pair's_order": {"agree": 3, "disagree": 0}}, "all methods": {"on_each_member's_sign": {"agree": 3, "disagree": 0}, "on_each_pair's_order": {"agree": 3, "disagree": 0}}, "HSE06-D3(BJ) against r²SCAN+rVV10": {"on_each_member's_sign": {"agree": 3, "disagree": 0}, "on_each_pair's_order": {"agree": 3, "disagree": 0}, "mean_difference": 0.0267, "mean_absolute_difference_as_percent_of_the_mean_size": 4.0, "mean_absolute_difference_in_changes_between_members_as_percent_of_their_mean_size": 14.2}, "rev-vdW-DF2 against r²SCAN+rVV10": {"on_each_member's_sign": {"agree": 3, "disagree": 0}, "on_each_pair's_order": {"agree": 3, "disagree": 0}, "mean_difference": -0.277, "mean_absolute_difference_as_percent_of_the_mean_size": 15.0, "mean_absolute_difference_in_changes_between_members_as_percent_of_their_mean_size": 26.4}, "RPBE against r²SCAN+rVV10": {"on_each_member's_sign": {"agree": 3, "disagree": 0}, "on_each_pair's_order": {"agree": 3, "disagree": 0}, "mean_difference": 0.317, "mean_absolute_difference_as_percent_of_the_mean_size": 21.6, "mean_absolute_difference_in_changes_between_members_as_percent_of_their_mean_size": 62.3}, "ωB97M-V on a cluster against r²SCAN+rVV10": {"on_each_member's_sign": {"agree": 3, "disagree": 0}, "on_each_pair's_order": {"agree": 3, "disagree": 0}, "mean_difference": 0.23, "mean_absolute_difference_as_percent_of_the_mean_size": 12.5, "mean_absolute_difference_in_changes_between_members_as_percent_of_their_mean_size": 21.7}}}, {"quantity": "the largest rise on the whole way from the reactants to the products, any desorption included, in eV", "methods_and_checks": ["Plane-wave PAW DFT on slabs in VASP 6.6.1, with no zero-point terms. A learned potential proposed the structures, r²SCAN+rVV10 converged them, and any other method is a single point on those. Where 17 saddles from the same search were set against experiments, mostly for small molecules on silicon and metals, r²SCAN+rVV10's energy from the gas was off by 0.38 eV on average (70% of their mean size), and too low in 16. Against seven measured activation energies of eliminations from silanes, halodisilanes and germanes in the gas, r²SCAN+rVV10 with zero-point terms was off by 0.18 eV on average (8%), and missed our mark on the changes between like reactions (0.28 eV off, or about 100% of their mean size). On those molecules ωB97M-V (7%) and CCSD(T) (5%) met our marks. The highest step of one atom's removal didn't predict the measured activation energies of eight whole etches of Si and SiO₂, and missed our mark. Three of those, all by halogens or their atoms, had a stage for which no path to a stable product was found, and the other five were off by 0.8 eV on average (about 80%). These checks, and any counts of repeated searches, are from calculations in our DFT code, another code. The quickest 26 of 28 steps that were searched afresh in both codes had the same sort of outcome, though in one a search found only a part of the path. Their r²SCAN+rVV10 barriers and other energies differed by a mean 0.018 eV (under 2%), and by at most 0.05 eV but for two reaction energies (0.13 and 0.28 eV), whose searches probably found different products. The other 2 weren't compared. RPBE has no dispersion term, so can put a state that dispersion binds, as it does a large adsorbed molecule, far too high. The methods' agreement is therefore also counted without it. A value “on a cluster” is a hybrid's on the slab, corrected to the named method on a cluster that is cut from it, and so isn't independent of that hybrid's."], "members": [{"member": "F", "r²SCAN+rVV10": 1.33, "HSE06-D3(BJ)": 1.4, "rev-vdW-DF2": 1.17, "RPBE": 1.21, "ωB97M-V on a cluster": 1.42}, {"member": "Br", "r²SCAN+rVV10": 1.8, "HSE06-D3(BJ)": 1.88, "rev-vdW-DF2": 1.57, "RPBE": 2.38, "ωB97M-V on a cluster": 2.12}, {"member": "I", "r²SCAN+rVV10": 2.39, "HSE06-D3(BJ)": 2.32, "rev-vdW-DF2": 1.95, "RPBE": 2.97, "ωB97M-V on a cluster": 2.67}], "agreement": {"margin": 0.03, "all methods but RPBE and ωB97M-V on a cluster": {"on_each_member's_sign": {"agree": 3, "disagree": 0}, "on_each_pair's_order": {"agree": 3, "disagree": 0}}, "all methods": {"on_each_member's_sign": {"agree": 3, "disagree": 0}, "on_each_pair's_order": {"agree": 3, "disagree": 0}}, "HSE06-D3(BJ) against r²SCAN+rVV10": {"on_each_member's_sign": {"agree": 3, "disagree": 0}, "on_each_pair's_order": {"agree": 3, "disagree": 0}, "mean_difference": 0.0267, "mean_absolute_difference_as_percent_of_the_mean_size": 4.0, "mean_absolute_difference_in_changes_between_members_as_percent_of_their_mean_size": 14.2}, "rev-vdW-DF2 against r²SCAN+rVV10": {"on_each_member's_sign": {"agree": 3, "disagree": 0}, "on_each_pair's_order": {"agree": 3, "disagree": 0}, "mean_difference": -0.277, "mean_absolute_difference_as_percent_of_the_mean_size": 15.0, "mean_absolute_difference_in_changes_between_members_as_percent_of_their_mean_size": 26.4}, "RPBE against r²SCAN+rVV10": {"on_each_member's_sign": {"agree": 3, "disagree": 0}, "on_each_pair's_order": {"agree": 3, "disagree": 0}, "mean_difference": 0.347, "mean_absolute_difference_as_percent_of_the_mean_size": 23.2, "mean_absolute_difference_in_changes_between_members_as_percent_of_their_mean_size": 66.0}, "ωB97M-V on a cluster against r²SCAN+rVV10": {"on_each_member's_sign": {"agree": 3, "disagree": 0}, "on_each_pair's_order": {"agree": 3, "disagree": 0}, "mean_difference": 0.23, "mean_absolute_difference_as_percent_of_the_mean_size": 12.5, "mean_absolute_difference_in_changes_between_members_as_percent_of_their_mean_size": 21.7}}}, {"quantity": "the saddle's energy from the gas, in eV", "methods_and_checks": ["Plane-wave PAW DFT on slabs in VASP 6.6.1, with no zero-point terms. A learned potential proposed the structures, r²SCAN+rVV10 converged them, and any other method is a single point on those. Where 17 saddles from the same search were set against experiments, mostly for small molecules on silicon and metals, r²SCAN+rVV10's energy from the gas was off by 0.38 eV on average (70% of their mean size), and too low in 16. Against seven measured activation energies of eliminations from silanes, halodisilanes and germanes in the gas, r²SCAN+rVV10 with zero-point terms was off by 0.18 eV on average (8%), and missed our mark on the changes between like reactions (0.28 eV off, or about 100% of their mean size). On those molecules ωB97M-V (7%) and CCSD(T) (5%) met our marks. The highest step of one atom's removal didn't predict the measured activation energies of eight whole etches of Si and SiO₂, and missed our mark. Three of those, all by halogens or their atoms, had a stage for which no path to a stable product was found, and the other five were off by 0.8 eV on average (about 80%). These checks, and any counts of repeated searches, are from calculations in our DFT code, another code. The quickest 26 of 28 steps that were searched afresh in both codes had the same sort of outcome, though in one a search found only a part of the path. Their r²SCAN+rVV10 barriers and other energies differed by a mean 0.018 eV (under 2%), and by at most 0.05 eV but for two reaction energies (0.13 and 0.28 eV), whose searches probably found different products. The other 2 weren't compared. RPBE has no dispersion term, so can put a state that dispersion binds, as it does a large adsorbed molecule, far too high. The methods' agreement is therefore also counted without it. A value “on a cluster” is a hybrid's on the slab, corrected to the named method on a cluster that is cut from it, and so isn't independent of that hybrid's."], "members": [{"member": "F", "r²SCAN+rVV10": 0.75, "HSE06-D3(BJ)": 0.94, "rev-vdW-DF2": 0.67, "RPBE": 1.07, "ωB97M-V on a cluster": 0.93}, {"member": "Br", "r²SCAN+rVV10": 1.61, "HSE06-D3(BJ)": 1.65, "rev-vdW-DF2": 1.38, "RPBE": 2.38, "ωB97M-V on a cluster": 1.93}, {"member": "I", "r²SCAN+rVV10": 2.17, "HSE06-D3(BJ)": 2.03, "rev-vdW-DF2": 1.72, "RPBE": 2.97, "ωB97M-V on a cluster": 2.42}], "agreement": {"margin": 0.03, "all methods but RPBE and ωB97M-V on a cluster": {"on_each_member's_sign": {"agree": 3, "disagree": 0}, "on_each_pair's_order": {"agree": 3, "disagree": 0}}, "all methods": {"on_each_member's_sign": {"agree": 3, "disagree": 0}, "on_each_pair's_order": {"agree": 3, "disagree": 0}}, "HSE06-D3(BJ) against r²SCAN+rVV10": {"on_each_member's_sign": {"agree": 3, "disagree": 0}, "on_each_pair's_order": {"agree": 3, "disagree": 0}, "mean_difference": 0.03, "mean_absolute_difference_as_percent_of_the_mean_size": 8.2, "mean_absolute_difference_in_changes_between_members_as_percent_of_their_mean_size": 23.2}, "rev-vdW-DF2 against r²SCAN+rVV10": {"on_each_member's_sign": {"agree": 3, "disagree": 0}, "on_each_pair's_order": {"agree": 3, "disagree": 0}, "mean_difference": -0.253, "mean_absolute_difference_as_percent_of_the_mean_size": 16.8, "mean_absolute_difference_in_changes_between_members_as_percent_of_their_mean_size": 26.1}, "RPBE against r²SCAN+rVV10": {"on_each_member's_sign": {"agree": 3, "disagree": 0}, "on_each_pair's_order": {"agree": 3, "disagree": 0}, "mean_difference": 0.63, "mean_absolute_difference_as_percent_of_the_mean_size": 41.7, "mean_absolute_difference_in_changes_between_members_as_percent_of_their_mean_size": 33.8}, "ωB97M-V on a cluster against r²SCAN+rVV10": {"on_each_member's_sign": {"agree": 3, "disagree": 0}, "on_each_pair's_order": {"agree": 3, "disagree": 0}, "mean_difference": 0.25, "mean_absolute_difference_as_percent_of_the_mean_size": 16.6, "mean_absolute_difference_in_changes_between_members_as_percent_of_their_mean_size": 9.9}}}, {"quantity": "the adsorption energy, in eV", "methods_and_checks": ["Plane-wave PAW DFT on slabs in VASP 6.6.1, with no zero-point terms. A learned potential proposed the structures, r²SCAN+rVV10 converged them, and any other method is a single point on those. Where 17 saddles from the same search were set against experiments, mostly for small molecules on silicon and metals, r²SCAN+rVV10's energy from the gas was off by 0.38 eV on average (70% of their mean size), and too low in 16. Against seven measured activation energies of eliminations from silanes, halodisilanes and germanes in the gas, r²SCAN+rVV10 with zero-point terms was off by 0.18 eV on average (8%), and missed our mark on the changes between like reactions (0.28 eV off, or about 100% of their mean size). On those molecules ωB97M-V (7%) and CCSD(T) (5%) met our marks. The highest step of one atom's removal didn't predict the measured activation energies of eight whole etches of Si and SiO₂, and missed our mark. Three of those, all by halogens or their atoms, had a stage for which no path to a stable product was found, and the other five were off by 0.8 eV on average (about 80%). These checks, and any counts of repeated searches, are from calculations in our DFT code, another code. The quickest 26 of 28 steps that were searched afresh in both codes had the same sort of outcome, though in one a search found only a part of the path. Their r²SCAN+rVV10 barriers and other energies differed by a mean 0.018 eV (under 2%), and by at most 0.05 eV but for two reaction energies (0.13 and 0.28 eV), whose searches probably found different products. The other 2 weren't compared. RPBE has no dispersion term, so can put a state that dispersion binds, as it does a large adsorbed molecule, far too high. The methods' agreement is therefore also counted without it. A value “on a cluster” is a hybrid's on the slab, corrected to the named method on a cluster that is cut from it, and so isn't independent of that hybrid's."], "members": [{"member": "F", "r²SCAN+rVV10": -0.58, "HSE06-D3(BJ)": -0.47, "rev-vdW-DF2": -0.5, "RPBE": -0.14, "ωB97M-V on a cluster": -0.49}, {"member": "Br", "r²SCAN+rVV10": -0.2, "HSE06-D3(BJ)": -0.23, "rev-vdW-DF2": -0.19, "RPBE": 0.05, "ωB97M-V on a cluster": -0.2}, {"member": "I", "r²SCAN+rVV10": -0.22, "HSE06-D3(BJ)": -0.29, "rev-vdW-DF2": -0.23, "RPBE": 0.04, "ωB97M-V on a cluster": -0.24}], "agreement": {"margin": 0.03, "all methods but RPBE and ωB97M-V on a cluster": {"on_each_member's_sign": {"agree": 3, "disagree": 0}, "on_each_pair's_order": {"agree": 2, "disagree": 0, "too_close_to_tell": 1}}, "all methods": {"on_each_member's_sign": {"agree": 1, "disagree": 2}, "on_each_pair's_order": {"agree": 2, "disagree": 0, "too_close_to_tell": 1}}, "HSE06-D3(BJ) against r²SCAN+rVV10": {"on_each_member's_sign": {"agree": 3, "disagree": 0}, "on_each_pair's_order": {"agree": 2, "disagree": 0, "too_close_to_tell": 1}, "mean_difference": 0.00333, "mean_absolute_difference_as_percent_of_the_mean_size": 21.0, "mean_absolute_difference_in_changes_between_members_as_percent_of_their_mean_size": 47.4}, "rev-vdW-DF2 against r²SCAN+rVV10": {"on_each_member's_sign": {"agree": 3, "disagree": 0}, "on_each_pair's_order": {"agree": 2, "disagree": 0, "too_close_to_tell": 1}, "mean_difference": 0.0267, "mean_absolute_difference_as_percent_of_the_mean_size": 10.0, "mean_absolute_difference_in_changes_between_members_as_percent_of_their_mean_size": 23.7}, "RPBE against r²SCAN+rVV10": {"on_each_member's_sign": {"agree": 1, "disagree": 2}, "on_each_pair's_order": {"agree": 2, "disagree": 0, "too_close_to_tell": 1}, "mean_difference": 0.317, "mean_absolute_difference_as_percent_of_the_mean_size": 95.0, "mean_absolute_difference_in_changes_between_members_as_percent_of_their_mean_size": 50.0}, "ωB97M-V on a cluster against r²SCAN+rVV10": {"on_each_member's_sign": {"agree": 3, "disagree": 0}, "on_each_pair's_order": {"agree": 2, "disagree": 0, "too_close_to_tell": 1}, "mean_difference": 0.0233, "mean_absolute_difference_as_percent_of_the_mean_size": 11.0, "mean_absolute_difference_in_changes_between_members_as_percent_of_their_mean_size": 28.9}}}, {"quantity": "the reaction energy, in eV", "methods_and_checks": ["Plane-wave PAW DFT on slabs in VASP 6.6.1, with no zero-point terms. A learned potential proposed the structures, r²SCAN+rVV10 converged them, and any other method is a single point on those. Where 17 saddles from the same search were set against experiments, mostly for small molecules on silicon and metals, r²SCAN+rVV10's energy from the gas was off by 0.38 eV on average (70% of their mean size), and too low in 16. Against seven measured activation energies of eliminations from silanes, halodisilanes and germanes in the gas, r²SCAN+rVV10 with zero-point terms was off by 0.18 eV on average (8%), and missed our mark on the changes between like reactions (0.28 eV off, or about 100% of their mean size). On those molecules ωB97M-V (7%) and CCSD(T) (5%) met our marks. The highest step of one atom's removal didn't predict the measured activation energies of eight whole etches of Si and SiO₂, and missed our mark. Three of those, all by halogens or their atoms, had a stage for which no path to a stable product was found, and the other five were off by 0.8 eV on average (about 80%). These checks, and any counts of repeated searches, are from calculations in our DFT code, another code. The quickest 26 of 28 steps that were searched afresh in both codes had the same sort of outcome, though in one a search found only a part of the path. Their r²SCAN+rVV10 barriers and other energies differed by a mean 0.018 eV (under 2%), and by at most 0.05 eV but for two reaction energies (0.13 and 0.28 eV), whose searches probably found different products. The other 2 weren't compared. RPBE has no dispersion term, so can put a state that dispersion binds, as it does a large adsorbed molecule, far too high. The methods' agreement is therefore also counted without it. A value “on a cluster” is a hybrid's on the slab, corrected to the named method on a cluster that is cut from it, and so isn't independent of that hybrid's."], "members": [{"member": "F", "r²SCAN+rVV10": -0.94, "HSE06-D3(BJ)": -0.69, "rev-vdW-DF2": -0.75, "RPBE": -0.2, "ωB97M-V on a cluster": -0.93}, {"member": "Br", "note": "It's to the lowest product found. The path's own is +0.42 eV in r²SCAN+rVV10. ", "r²SCAN+rVV10": 0.13, "HSE06-D3(BJ)": 0.03, "rev-vdW-DF2": 0.11, "RPBE": 1.21}, {"member": "I", "note": "It's to the lowest product found. The path's own is +1.14 eV in r²SCAN+rVV10. ", "r²SCAN+rVV10": 0.9, "HSE06-D3(BJ)": 0.55, "rev-vdW-DF2": 0.65, "RPBE": 2.01}], "agreement": {"margin": 0.03, "all methods but RPBE and ωB97M-V on a cluster": {"on_each_member's_sign": {"agree": 2, "disagree": 0, "too_close_to_tell": 1}, "on_each_pair's_order": {"agree": 3, "disagree": 0}}, "all methods": {"on_each_member's_sign": {"agree": 2, "disagree": 0, "too_close_to_tell": 1}, "on_each_pair's_order": {"agree": 3, "disagree": 0}}, "HSE06-D3(BJ) against r²SCAN+rVV10": {"on_each_member's_sign": {"agree": 2, "disagree": 0, "too_close_to_tell": 1}, "on_each_pair's_order": {"agree": 3, "disagree": 0}, "mean_difference": -0.0667, "mean_absolute_difference_as_percent_of_the_mean_size": 35.5, "mean_absolute_difference_in_changes_between_members_as_percent_of_their_mean_size": 32.6}, "rev-vdW-DF2 against r²SCAN+rVV10": {"on_each_member's_sign": {"agree": 3, "disagree": 0}, "on_each_pair's_order": {"agree": 3, "disagree": 0}, "mean_difference": -0.0267, "mean_absolute_difference_as_percent_of_the_mean_size": 23.4, "mean_absolute_difference_in_changes_between_members_as_percent_of_their_mean_size": 23.9}, "RPBE against r²SCAN+rVV10": {"on_each_member's_sign": {"agree": 3, "disagree": 0}, "on_each_pair's_order": {"agree": 3, "disagree": 0}, "mean_difference": 0.977, "mean_absolute_difference_as_percent_of_the_mean_size": 148.7, "mean_absolute_difference_in_changes_between_members_as_percent_of_their_mean_size": 20.1}}}]}